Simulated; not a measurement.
{"formula": "Fe5Si3", "space_group": "P6_3/mcm", "property": "vacancy", "of": {"defect": "Si vacancy", "charge": 0}, "method": {"name": "r²SCAN supercell, relaxed in a fixed cell", "program": "dft", "known_error": "In 25 pure metals the vacancy's energy was 0.3 eV from the measured one on average and up to 1.1 eV off; no alloy or metallic compound was checked, and of magnetic compounds only two oxides, whose O vacancies were 0.3 and 0.9 eV too high."}, "notes": ["The remaining notes are on the crystal's structure and ground state.", "r²SCAN puts the magnetic metals Cr, Fe and Co too low in energy beside many of their compounds, so one that has been made can seem unstable, most of all where that element is among its competing phases.", "r²SCAN can give a metal moments that are too large, or that the real one lacks, and can choose the wrong order."], "caution": "The crystal's structure or ground state is in some doubt; see the notes after the results.", "structure": {"cell": {"a": 6.72, "c": 4.67}, "sites": [["Fe", "4d", "1/3", "2/3", 0], ["Fe", "6g", 0.2345, 0, 0.25], ["Si", "6g", 0.6012, 0, 0.25]], "relaxed_in": "r²SCAN", "starting_structure": "a measured one from the Crystallography Open Database"}, "values": {"formation_energy_with_its_atom_put_in_its_element_eV": null, "element_as": null, "change_of_net_moment_muB": null}, "ground_state": {"method": "r²SCAN", "program": "dft", "energy_above_hull_meV_per_atom": 6, "magnetic_order": "antiferromagnetic"}, "notes_on_the_results": {"notes": ["Its energy isn't settled. The crystal itself has a lower form, into which the defect lets it relax. With the atom put back, the supercell of 64 atoms relaxes to 3 meV per atom under the crystal, or 0.22 eV in all. There Fe has moved furthest, by 0.19 Å, and to within 0.1 Å the space group is Pmn2_1. In a metal, so small a gain may come from the sampling of k-points. In a supercell of 64 atoms that repeats every 8.2 Å, the calculation gave 2.37 eV for the vacancy on Si, against Si (space group Fd-3m). The vacancy is set against the supercell relaxed without it, which lies 0.22 eV under the undistorted crystal. The cell's net moment changed by 1.47 μB. A lone vacancy's energy in this crystal may be very different, so nothing here counts as a value. A learned potential (PET-OMat) gave DFT its first guess.", "The remaining notes are on the crystal's structure and ground state.", "In its magnetic order, a distortion strains the crystal by up to 1.2% and shifts atoms by up to 0.09 Å, which is averaged out in the structure that is given."]}, "run_times": {"this_property": ["The learned potential PET-OMat, relaxations of a supercell with a vacancy (63 atoms, 2 defect positions): 23 s on 16 vCPUs (Intel Xeon).", "r²SCAN relaxation in a fixed cell, 3 runs (24 k-points, spin-polarised): from 33 min (64 atoms, 11 steps) to 55 min (63 atoms, 13 steps) on 16 vCPUs, summing to 2.2 h.", "r²SCAN single point, 5 runs (spin-polarised): from 29 s (32 atoms, 48 k-points) to 57 min (63 atoms, 245 k-points) on 16 vCPUs, summing to 72 min.", "r²SCAN single point, 2 runs (245 k-points, spin-polarised): 31 min (64 atoms) and 38 min (63 atoms) on 32 vCPUs (AMD EPYC).", "Together these used 92 vCPU-hours.", "Its runs, timed or not, include those on the perfect crystal, but not any shared ones behind its element's energy."]}}